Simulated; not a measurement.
{"pair": "Li–Cs", "atomic_numbers": [3, 55], "series": ["Short-range repulsion between Li and another atom", "Short-range repulsion between Cs and another atom"], "about": "The energy of two neutral atoms as they're pushed together, over that of the separate atoms in the same method. It sets how an ion scatters and slows in plasma etching, sputtering and implantation. Each value is that of the lowest electronic state found with the nuclei at rest. A real collision can be too fast to stay in that state, and can eject electrons, and in a solid the neighbours change the last few eV.", "method": "All-electron calculations in PySCF, spin-unrestricted, with scalar relativity (spin-free X2C), Gaussian nuclei, density fitting and no spin–orbit coupling. The basis is Dyall's uncontracted all-electron triple-zeta one, to which we added even-tempered diffuse functions, and d and f functions in its gaps. It has no counterpoise correction. Of the functionals, r²SCAN is the main one, and only ωB97M-V has a term for dispersion.", "search": "At each distance r²SCAN searched the spins and the numbers of filled σ, π, δ and φ orbitals, in the like double-zeta basis, with real orbitals and the symmetry C2v. It moved one electron at a time, tried the neighbouring distances' configurations and orbitals, and tried opposite spins on the two atoms. The other methods ranked up to twelve of its configurations within 2 eV of its lowest, in that basis. Its own lowest few and each of theirs were then run in the triple-zeta basis, where each method gives its lowest. They all start from r²SCAN's orbitals, so they can miss a state that it puts higher or lacks, as where Hartree–Fock would part the two spins further, or slide into another of the same symmetry. No solution's stability was tested, so one may be a saddle point, and too high. For each free atom, up to eight within 2 eV were run in every method. A d-block atom was also run from every high-spin filling of its s and d orbitals, and of their hybrids. Under about 100 eV, Hartree–Fock then made a like search of its own for the pair, and gives the lower of its two results. MP2 and CCSD(T) weren't run on that search's states.", "correlated_methods": "CCSD(T) is unrestricted MP2 in the triple-zeta basis, plus the difference between CCSD(T) and MP2 in the double-zeta one, without its highest empty orbitals. For the pair it's the lowest over the configurations that are lowest in r²SCAN, ωB97M-V or MP2. A run with an amplitude over 0.6 has broken down, and isn't counted, for the pair or for an atom. CCSD(T) also needs the same Hartree–Fock determinant in both bases. So under 100 eV it isn't given where a jump in the difference between their MP2 correlation energies suggests otherwise, as at about 0.2% of points. MP2 and CCSD(T) correlate the outer 30 of the 58 electrons, and are given only at distances where a gap still lies between those and the rest. In MP2 tests of four heavy pairs that freeze shallow shells, that raised the repulsion by up to 4% at 20 to 110 eV, and by up to 16% at a few eV.", "formulas": "ZBL, Kr–C and Molière aren't calculations of this pair. They're the general screened Coulomb formulas that simulators of sputtering and implantation use, with the last two on Firsov's screening length, as in SDTrimSP's manual (Mutzke et al., report IPP 2019-02).", "numerical_checks": "A sample of 89 pairs was searched again, about twice as widely. Atoms with open d shells are the hardest to search, and there is one such atom in 39 of those pairs, and two in 14. Of the sample's 1845 distances, the second search was over 0.05 eV lower at 5 (at worst by 0.08 eV, for Mg–La at 2.2 Å, or 4% of its energy of 2.11 eV), and the first at 4 (at worst by 0.12 eV, for Br–Zr at 2 Å, or 7.1% of its energy of -1.67 eV). At 24 test geometries of 12 pairs, a much finer grid, exact integrals on the same density, and dropping fewer nearly dependent functions each moved r²SCAN's repulsion by at most 0.004 eV, and at most 0.7%.", "lab_check": "This sort of pair hasn't been checked against measurements, which we have only for pairs of noble gases. Pairs of noble gases missed our check against 26 curves of 14 pairs, which were fitted to the scattering of fast beams between 1954 and 1974, and mostly come from one review (Leonas, Sov. Phys. Usp. 15, 266 (1973)). At the middles of those curves, from 0.4 to 78 eV, r²SCAN's closest approach is off by a mean 5.4% (the mark was 5%, the signed mean is +3.7% and the worst 13%), CCSD(T)'s by 5.4% and the ZBL formula's by 9.7%. In its changes between pairs, of a mean 0.61 Å, r²SCAN is off by 21% (the mark was a third), with the right sign in 219 of the 222 over 0.1 Å.", "doubts": ["Some of these results are doubtful; see the notes after them."], "free_atoms_in_r²SCAN": {"Li": {"spin": 1, "highest_filled_level_eV": -3.26}, "Cs": {"spin": 1, "highest_filled_level_eV": -2.32}}, "energies_eV": [{"distance_Å": 0.1, "r²SCAN": 10933.1, "LDA": 10927.7, "PBE0": 10931.6, "ωB97M-V": 10932.6, "Hartree–Fock": 10939.1, "MP2": 10934.1, "CCSD(T)": 10933.8, "ZBL": 11331.7, "Kr–C": 11040.7, "Molière": 10555.3}, {"distance_Å": 0.125, "r²SCAN": 7569.1, "LDA": 7563.9, "PBE0": 7568.3, "ωB97M-V": 7569.0, "Hartree–Fock": 7575.6, "MP2": 7570.4, "CCSD(T)": 7570.4, "ZBL": 7837.8, "Kr–C": 7586.7, "Molière": 7266.0}, {"distance_Å": 0.15, "r²SCAN": 5541.5, "LDA": 5536.0, "PBE0": 5540.8, "ωB97M-V": 5541.8, "Hartree–Fock": 5549.2, "MP2": 5544.1, "CCSD(T)": 5544.1, "ZBL": 5691.6, "Kr–C": 5487.6, "Molière": 5265.2}, {"distance_Å": 0.2, "r²SCAN": 3282.9, "LDA": 3277.3, "PBE0": 3282.3, "ωB97M-V": 3283.2, "Hartree–Fock": 3291.2, "MP2": 3285.6, "CCSD(T)": 3285.7, "ZBL": 3297.5, "Kr–C": 3174.8, "Molière": 3069.7}, {"distance_Å": 0.25, "r²SCAN": 2079.1, "LDA": 2074.5, "PBE0": 2078.7, "ωB97M-V": 2079.3, "Hartree–Fock": 2086.4, "MP2": 2081.2, "CCSD(T)": 2081.4, "ZBL": 2073.4, "Kr–C": 2003.3, "Molière": 1969.0}, {"distance_Å": 0.3, "r²SCAN": 1381.7, "LDA": 1377.7, "PBE0": 1381.5, "ωB97M-V": 1381.9, "Hartree–Fock": 1388.3, "MP2": 1383.3, "CCSD(T)": 1383.5, "ZBL": 1377.1, "Kr–C": 1337.1, "Molière": 1347.5}, {"distance_Å": 0.35, "r²SCAN": 963.4, "LDA": 959.6, "PBE0": 963.2, "ωB97M-V": 963.6, "Hartree–Fock": 969.3, "MP2": 965.2, "CCSD(T)": 965.1, "ZBL": 952.2, "Kr–C": 928.4, "Molière": 965.4}, {"distance_Å": 0.4, "r²SCAN": 701.0, "LDA": 697.4, "PBE0": 700.8, "ωB97M-V": 700.8, "Hartree–Fock": 705.8, "MP2": 701.8, "CCSD(T)": 701.7, "ZBL": 679.5, "Kr–C": 664.1, "Molière": 715.0}, {"distance_Å": 0.45, "r²SCAN": 526.1, "LDA": 522.6, "PBE0": 525.8, "ωB97M-V": 525.9, "Hartree–Fock": 531.1, "MP2": 526.9, "CCSD(T)": 526.9, "ZBL": 497.4, "Kr–C": 486.4, "Molière": 542.7}, {"distance_Å": 0.5, "r²SCAN": 403.1, "LDA": 399.7, "PBE0": 402.9, "ωB97M-V": 403.1, "Hartree–Fock": 408.2, "MP2": 404.2, "CCSD(T)": 404.1, "ZBL": 371.8, "Kr–C": 363.2, "Molière": 419.6}, {"distance_Å": 0.6, "r²SCAN": 244.7, "LDA": 241.9, "PBE0": 244.7, "ωB97M-V": 245.1, "Hartree–Fock": 249.3, "MP2": 245.7, "CCSD(T)": 245.8, "ZBL": 218.5, "Kr–C": 212.3, "Molière": 260.8}, {"distance_Å": 0.7, "r²SCAN": 153.4, "LDA": 151.2, "PBE0": 153.5, "ωB97M-V": 153.8, "Hartree–Fock": 157.3, "MP2": 154.4, "CCSD(T)": 154.4, "ZBL": 135.1, "Kr–C": 130.4, "Molière": 168.0}, {"distance_Å": 0.8, "r²SCAN": 100.3, "LDA": 98.6, "PBE0": 100.4, "ωB97M-V": 100.7, "Hartree–Fock": 103.5, "MP2": 100.9, "CCSD(T)": 100.8, "ZBL": 86.84, "Kr–C": 83.21, "Molière": 110.8}, {"distance_Å": 0.9, "r²SCAN": 68.57, "LDA": 67.14, "PBE0": 68.69, "ωB97M-V": 68.82, "Hartree–Fock": 71.17, "MP2": 68.95, "CCSD(T)": 68.82, "ZBL": 57.48, "Kr–C": 54.69, "Molière": 74.34}, {"distance_Å": 1.0, "r²SCAN": 48.57, "LDA": 47.16, "PBE0": 48.66, "ωB97M-V": 48.6, "Hartree–Fock": 50.79, "MP2": 48.74, "CCSD(T)": 48.59, "ZBL": 38.95, "Kr–C": 36.8, "Molière": 50.54}, {"distance_Å": 1.1, "r²SCAN": 35.1, "LDA": 33.72, "PBE0": 35.07, "ωB97M-V": 34.95, "Hartree–Fock": 37.04, "MP2": 35.1, "CCSD(T)": 34.96, "ZBL": 26.92, "Kr–C": 25.22, "Molière": 34.71}, {"distance_Å": 1.2, "r²SCAN": 25.55, "LDA": 24.23, "PBE0": 25.43, "ωB97M-V": 25.28, "Hartree–Fock": 27.25, "MP2": 25.43, "CCSD(T)": 25.31, "ZBL": 18.92, "Kr–C": 17.54, "Molière": 24.05}, {"distance_Å": 1.3, "r²SCAN": 18.6, "LDA": 17.39, "PBE0": 18.45, "ωB97M-V": 18.28, "Hartree–Fock": 20.09, "MP2": 18.44, "CCSD(T)": 18.32, "ZBL": 13.49, "Kr–C": 12.33, "Molière": 16.77}, {"distance_Å": 1.4, "r²SCAN": 13.53, "LDA": 12.47, "PBE0": 13.39, "ωB97M-V": 13.21, "Hartree–Fock": 14.84, "MP2": 13.37, "CCSD(T)": 13.23, "ZBL": 9.756, "Kr–C": 8.758, "Molière": 11.77}, {"distance_Å": 1.5, "r²SCAN": 9.854, "LDA": 8.948, "PBE0": 9.747, "ωB97M-V": 9.565, "Hartree–Fock": 11.0, "MP2": 9.72, "CCSD(T)": 9.565, "ZBL": 7.14, "Kr–C": 6.265, "Molière": 8.302}, {"distance_Å": 1.6, "r²SCAN": 7.219, "LDA": 6.447, "PBE0": 7.146, "ωB97M-V": 6.962, "Hartree–Fock": 8.231, "MP2": 7.115, "CCSD(T)": 6.939, "ZBL": 5.285, "Kr–C": 4.51, "Molière": 5.882}, {"distance_Å": 1.8, "r²SCAN": 4.006, "LDA": 3.43, "PBE0": 3.98, "ωB97M-V": 3.798, "Hartree–Fock": 4.811, "MP2": 3.946, "CCSD(T)": 3.734, "ZBL": 2.988, "Kr–C": 2.372, "Molière": 2.986}, {"distance_Å": 2.0, "r²SCAN": 2.38, "LDA": 1.885, "PBE0": 2.339, "ωB97M-V": 2.161, "Hartree–Fock": 3.04, "MP2": 2.557, "CCSD(T)": 2.113, "ZBL": 1.752, "Kr–C": 1.267, "Molière": 1.535}, {"distance_Å": 2.2, "r²SCAN": 1.512, "LDA": 1.003, "PBE0": 1.396, "ωB97M-V": 1.218, "Hartree–Fock": 2.084, "MP2": 1.626, "CCSD(T)": 1.181, "ZBL": 1.06, "Kr–C": 0.684, "Molière": 0.797}, {"distance_Å": 2.4, "r²SCAN": 0.883, "LDA": 0.413, "PBE0": 0.763, "ωB97M-V": 0.578, "Hartree–Fock": 1.518, "MP2": 1.007, "CCSD(T)": 0.581, "ZBL": 0.659, "Kr–C": 0.373, "Molière": 0.417}, {"distance_Å": 2.6, "r²SCAN": 0.419, "LDA": -0.017, "PBE0": 0.294, "ωB97M-V": 0.101, "Hartree–Fock": 1.083, "MP2": 0.342, "CCSD(T)": 0.107, "ZBL": 0.418, "Kr–C": 0.205, "Molière": 0.22}, {"distance_Å": 2.8, "r²SCAN": 0.066, "LDA": -0.33, "PBE0": -0.057, "ωB97M-V": -0.252, "Hartree–Fock": 0.731, "MP2": 0.015, "CCSD(T)": -0.216, "ZBL": 0.27, "Kr–C": 0.113, "Molière": 0.117}, {"distance_Å": 3.0, "r²SCAN": -0.191, "LDA": -0.545, "PBE0": -0.307, "ωB97M-V": -0.495, "Hartree–Fock": 0.458, "MP2": -0.216, "CCSD(T)": -0.446, "ZBL": 0.177, "Kr–C": 0.063, "Molière": 0.062}], "closest_approach": {"about": "The turning point of a head-on collision with that energy in the centre-of-mass frame, by interpolating each method's energies.", "values": [{"energy_eV": 1, "distance_Å": {"r²SCAN": 2.358, "LDA": 2.201, "PBE0": 2.317, "ωB97M-V": 2.261, "Hartree–Fock": 2.643, "MP2": 2.402, "CCSD(T)": 2.253, "ZBL": 2.224, "Kr–C": 2.076, "Molière": 2.13}, "formulas'_errors_in_%_of_r²SCAN's_distance": {"ZBL": -5.7, "Kr–C": -11.9, "Molière": -9.7}, "of_the_methods_but_Hartree–Fock": {"spread_in_%_of_r²SCAN's_distance": 8.5, "against_ZBL": "they disagree on the sign"}}, {"energy_eV": 3, "distance_Å": {"r²SCAN": 1.908, "LDA": 1.844, "PBE0": 1.905, "ωB97M-V": 1.883, "Hartree–Fock": 2.006, "MP2": 1.924, "CCSD(T)": 1.876, "ZBL": 1.799, "Kr–C": 1.726, "Molière": 1.799}, "formulas'_errors_in_%_of_r²SCAN's_distance": {"ZBL": -5.7, "Kr–C": -9.5, "Molière": -5.7}, "of_the_methods_but_Hartree–Fock": {"spread_in_%_of_r²SCAN's_distance": 4.2, "against_ZBL": "all stop the atoms farther apart"}}, {"energy_eV": 10, "distance_Å": {"r²SCAN": 1.495, "LDA": 1.466, "PBE0": 1.492, "ωB97M-V": 1.486, "Hartree–Fock": 1.533, "MP2": 1.491, "CCSD(T)": 1.486, "ZBL": 1.392, "Kr–C": 1.361, "Molière": 1.447}, "formulas'_errors_in_%_of_r²SCAN's_distance": {"ZBL": -6.9, "Kr–C": -9.0, "Molière": -3.3}, "of_the_methods_but_Hartree–Fock": {"spread_in_%_of_r²SCAN's_distance": 1.9, "against_ZBL": "all stop the atoms farther apart"}}, {"energy_eV": 30, "distance_Å": {"r²SCAN": 1.149, "LDA": 1.135, "PBE0": 1.148, "ωB97M-V": 1.147, "Hartree–Fock": 1.169, "MP2": 1.149, "CCSD(T)": 1.147, "ZBL": 1.07, "Kr–C": 1.054, "Molière": 1.139}, "formulas'_errors_in_%_of_r²SCAN's_distance": {"ZBL": -6.9, "Kr–C": -8.3, "Molière": -0.9}, "of_the_methods_but_Hartree–Fock": {"spread_in_%_of_r²SCAN's_distance": 1.2, "against_ZBL": "all stop the atoms farther apart"}}, {"energy_eV": 100, "distance_Å": {"r²SCAN": 0.801, "LDA": 0.797, "PBE0": 0.801, "ωB97M-V": 0.802, "Hartree–Fock": 0.809, "MP2": 0.802, "CCSD(T)": 0.802, "ZBL": 0.767, "Kr–C": 0.758, "Molière": 0.825}, "formulas'_errors_in_%_of_r²SCAN's_distance": {"ZBL": -4.2, "Kr–C": -5.3, "Molière": 3.1}, "of_the_methods_but_Hartree–Fock": {"spread_in_%_of_r²SCAN's_distance": 0.7, "against_ZBL": "all stop the atoms farther apart"}}, {"energy_eV": 300, "distance_Å": {"r²SCAN": 0.558, "LDA": 0.556, "PBE0": 0.558, "ωB97M-V": 0.558, "Hartree–Fock": 0.561, "MP2": 0.559, "CCSD(T)": 0.559, "ZBL": 0.539, "Kr–C": 0.534, "Molière": 0.57}, "formulas'_errors_in_%_of_r²SCAN's_distance": {"ZBL": -3.4, "Kr–C": -4.2, "Molière": 2.1}, "of_the_methods_but_Hartree–Fock": {"spread_in_%_of_r²SCAN's_distance": 0.5, "against_ZBL": "all stop the atoms farther apart"}}, {"energy_eV": 1000, "distance_Å": {"r²SCAN": 0.3445, "LDA": 0.344, "PBE0": 0.3445, "ωB97M-V": 0.3445, "Hartree–Fock": 0.3454, "MP2": 0.3448, "CCSD(T)": 0.3448, "ZBL": 0.3431, "Kr–C": 0.3394, "Molière": 0.3444}, "formulas'_errors_in_%_of_r²SCAN's_distance": {"ZBL": -0.4, "Kr–C": -1.5, "Molière": 0.0}, "of_the_methods_but_Hartree–Fock": {"spread_in_%_of_r²SCAN's_distance": 0.2, "against_ZBL": "all stop the atoms farther apart"}}, {"energy_eV": 3000, "distance_Å": {"r²SCAN": 0.2094, "LDA": 0.2092, "PBE0": 0.2094, "ωB97M-V": 0.2094, "Hartree–Fock": 0.2097, "MP2": 0.2095, "CCSD(T)": 0.2095, "ZBL": 0.2096, "Kr–C": 0.2058, "Molière": 0.2024}, "formulas'_errors_in_%_of_r²SCAN's_distance": {"ZBL": 0.1, "Kr–C": -1.7, "Molière": -3.4}, "of_the_methods_but_Hartree–Fock": {"spread_in_%_of_r²SCAN's_distance": 0.1, "against_ZBL": "all stop the atoms closer together"}}]}, "momentum_transfer_cross_section": {"about": "The classical scattering integral of 1 − cos θ over the impact area, at that energy in the centre-of-mass frame, by our own quadrature. A calculated curve counts only where it's positive, so the pair's attraction is left out. The nuclear stopping is the energy that the moving atom loses to one at rest, integrated over the impact area, and so is that area times half its loss in a head-on collision. It's for the elements' mean masses, and leaves out electronic stopping.", "values": [{"energy_eV": 100, "area_Å²": {"r²SCAN": 2.57, "LDA": 2.53, "PBE0": 2.57, "ωB97M-V": 2.57, "Hartree–Fock": 2.63, "MP2": 2.57, "CCSD(T)": 2.57, "ZBL": 2.3, "Kr–C": 2.24, "Molière": 2.66}, "formulas'_errors_in_%_of_r²SCAN's_area": {"ZBL": -10.4, "Kr–C": -12.6, "Molière": 3.6}, "nuclear_stopping": {"Li on Cs": {"energy_in_the_laboratory_eV": 105, "eV_Å²": {"r²SCAN": 25.5, "ZBL": 22.8}}, "Cs on Li": {"energy_in_the_laboratory_eV": 2015, "eV_Å²": {"r²SCAN": 488.0, "ZBL": 437.0}}}}, {"energy_eV": 300, "area_Å²": {"r²SCAN": 1.28, "LDA": 1.27, "PBE0": 1.28, "ωB97M-V": 1.29, "Hartree–Fock": 1.3, "MP2": 1.29, "CCSD(T)": 1.29, "ZBL": 1.18, "Kr–C": 1.16, "Molière": 1.36}, "formulas'_errors_in_%_of_r²SCAN's_area": {"ZBL": -7.6, "Kr–C": -9.3, "Molière": 5.8}, "nuclear_stopping": {"Li on Cs": {"energy_in_the_laboratory_eV": 316, "eV_Å²": {"r²SCAN": 38.2, "ZBL": 35.3}}, "Cs on Li": {"energy_in_the_laboratory_eV": 6045, "eV_Å²": {"r²SCAN": 731.0, "ZBL": 676.0}}}}, {"energy_eV": 1000, "area_Å²": {"r²SCAN": 0.528, "LDA": 0.526, "PBE0": 0.528, "ωB97M-V": 0.529, "Hartree–Fock": 0.532, "MP2": 0.529, "CCSD(T)": 0.529, "ZBL": 0.51, "Kr–C": 0.501, "Molière": 0.542}, "formulas'_errors_in_%_of_r²SCAN's_area": {"ZBL": -3.5, "Kr–C": -5.2, "Molière": 2.6}, "nuclear_stopping": {"Li on Cs": {"energy_in_the_laboratory_eV": 1052, "eV_Å²": {"r²SCAN": 52.5, "ZBL": 50.6}}, "Cs on Li": {"energy_in_the_laboratory_eV": 20151, "eV_Å²": {"r²SCAN": 1000.0, "ZBL": 969.0}}}}, {"energy_eV": 3000, "area_Å²": {"r²SCAN": 0.208, "LDA": 0.208, "PBE0": 0.208, "ωB97M-V": 0.208, "Hartree–Fock": 0.209, "MP2": 0.208, "CCSD(T)": 0.208, "ZBL": 0.207, "Kr–C": 0.201, "Molière": 0.201}, "formulas'_errors_in_%_of_r²SCAN's_area": {"ZBL": -0.5, "Kr–C": -3.3, "Molière": -3.3}, "nuclear_stopping": {"Li on Cs": {"energy_in_the_laboratory_eV": 3157, "eV_Å²": {"r²SCAN": 61.9, "ZBL": 61.6}}, "Cs on Li": {"energy_in_the_laboratory_eV": 60452, "eV_Å²": {"r²SCAN": 1190.0, "ZBL": 1180.0}}}}]}, "electronic_states": {"about": "In r²SCAN. The screening is the energy as a share of the bare nuclei's repulsion. The spin is the excess of electrons with one spin over those with the other, or 2S. Where S² is well over S(S + 1), the determinant mixes several spin states, and its spin needn't be the true ground state's. Other methods' spins are given where their lowest configuration's differs. A dipole is positive if the second atom's end is. The next configuration's energy is over the lowest's, and is given only where one that was run lies within 1 eV. It has to differ in its numbers of σ, π, δ or φ electrons, or of doubly filled orbitals.", "values": [{"distance_Å": 0.1, "screening": 0.46, "electrons": "26 σ, 24 π, 8 δ", "spin": 0, "S²": 0.0, "highest_filled_level_eV": -2.93, "dipole_D": 2.77, "spin_in_other_methods": {"LDA": 2, "Hartree–Fock": 2}, "next_configuration_eV": 0.07, "starts_tried": 15}, {"distance_Å": 0.125, "screening": 0.398, "electrons": "25 σ, 25 π, 8 δ", "spin": 2, "S²": 2.01, "highest_filled_level_eV": -1.89, "dipole_D": 0.69, "spin_in_other_methods": {"ωB97M-V": 0, "Hartree–Fock": 0, "MP2": 0, "CCSD(T)": 0}, "next_configuration_eV": 0.55, "starts_tried": 16}, {"distance_Å": 0.15, "screening": 0.35, "electrons": "25 σ, 25 π, 8 δ", "spin": 2, "S²": 2.0, "highest_filled_level_eV": -2.09, "dipole_D": 1.1, "spin_in_other_methods": {"Hartree–Fock": 0, "MP2": 0, "CCSD(T)": 0}, "starts_tried": 16}, {"distance_Å": 0.2, "screening": 0.276, "electrons": "25 σ, 25 π, 8 δ", "spin": 2, "S²": 2.0, "highest_filled_level_eV": -2.52, "dipole_D": 1.43, "next_configuration_eV": 0.73, "starts_tried": 15}, {"distance_Å": 0.25, "screening": 0.219, "electrons": "25 σ, 25 π, 8 δ", "spin": 2, "S²": 2.0, "highest_filled_level_eV": -2.49, "dipole_D": 1.57, "next_configuration_eV": 0.48, "starts_tried": 17}, {"distance_Å": 0.3, "screening": 0.174, "electrons": "25 σ, 25 π, 8 δ", "spin": 2, "S²": 2.0, "highest_filled_level_eV": -2.54, "dipole_D": 1.79, "next_configuration_eV": 0.75, "starts_tried": 17}, {"distance_Å": 0.35, "screening": 0.142, "electrons": "25 σ, 25 π, 8 δ", "spin": 2, "S²": 2.0, "highest_filled_level_eV": -2.16, "dipole_D": 1.87, "spin_in_other_methods": {"Hartree–Fock": 0, "MP2": 0, "CCSD(T)": 0}, "starts_tried": 15}, {"distance_Å": 0.4, "screening": 0.118, "electrons": "25 σ, 25 π, 8 δ", "spin": 2, "S²": 2.0, "highest_filled_level_eV": -1.64, "dipole_D": 1.84, "spin_in_other_methods": {"PBE0": 0, "ωB97M-V": 0, "Hartree–Fock": 0, "MP2": 0, "CCSD(T)": 0}, "next_configuration_eV": 0.13, "starts_tried": 16}, {"distance_Å": 0.45, "screening": 0.0996, "electrons": "26 σ, 24 π, 8 δ", "spin": 0, "S²": 0.0, "highest_filled_level_eV": -2.92, "dipole_D": 4.33, "next_configuration_eV": 0.39, "starts_tried": 12}, {"distance_Å": 0.5, "screening": 0.0848, "electrons": "26 σ, 24 π, 8 δ", "spin": 0, "S²": 0.19, "highest_filled_level_eV": -2.81, "dipole_D": 3.89, "spin_in_other_methods": {"Hartree–Fock": 2}, "next_configuration_eV": 0.09, "starts_tried": 12}, {"distance_Å": 0.6, "screening": 0.0618, "electrons": "26 σ, 24 π, 8 δ", "spin": 2, "S²": 2.0, "highest_filled_level_eV": -2.59, "dipole_D": 0.72, "next_configuration_eV": 0.07, "starts_tried": 17}, {"distance_Å": 0.7, "screening": 0.0452, "electrons": "25 σ, 25 π, 8 δ", "spin": 2, "S²": 2.01, "highest_filled_level_eV": -2.32, "dipole_D": -0.01, "next_configuration_eV": 0.51, "starts_tried": 17}, {"distance_Å": 0.8, "screening": 0.0338, "electrons": "25 σ, 25 π, 8 δ", "spin": 2, "S²": 2.01, "highest_filled_level_eV": -2.42, "dipole_D": 1.13, "spin_in_other_methods": {"MP2": 0, "CCSD(T)": 0}, "next_configuration_eV": 0.53, "starts_tried": 17}, {"distance_Å": 0.9, "screening": 0.026, "electrons": "25 σ, 25 π, 8 δ", "spin": 2, "S²": 2.01, "highest_filled_level_eV": -2.43, "dipole_D": 2.06, "spin_in_other_methods": {"LDA": 0, "ωB97M-V": 0, "MP2": 0, "CCSD(T)": 0}, "next_configuration_eV": 0.42, "starts_tried": 17}, {"distance_Å": 1.0, "screening": 0.0204, "electrons": "25 σ, 25 π, 8 δ", "spin": 2, "S²": 2.01, "highest_filled_level_eV": -2.39, "dipole_D": 2.7, "spin_in_other_methods": {"LDA": 0, "ωB97M-V": 0, "MP2": 0, "CCSD(T)": 0}, "next_configuration_eV": 0.28, "starts_tried": 17}, {"distance_Å": 1.1, "screening": 0.0163, "electrons": "25 σ, 25 π, 8 δ", "spin": 2, "S²": 2.0, "highest_filled_level_eV": -2.34, "dipole_D": 3.23, "spin_in_other_methods": {"LDA": 0, "PBE0": 0, "ωB97M-V": 0, "MP2": 0, "CCSD(T)": 0}, "next_configuration_eV": 0.18, "starts_tried": 17}, {"distance_Å": 1.2, "screening": 0.0129, "electrons": "25 σ, 25 π, 8 δ", "spin": 2, "S²": 2.0, "highest_filled_level_eV": -2.31, "dipole_D": 3.74, "spin_in_other_methods": {"LDA": 0, "PBE0": 0, "ωB97M-V": 0, "MP2": 0, "CCSD(T)": 0}, "next_configuration_eV": 0.12, "starts_tried": 17}, {"distance_Å": 1.3, "screening": 0.0102, "electrons": "25 σ, 25 π, 8 δ", "spin": 2, "S²": 2.0, "highest_filled_level_eV": -2.28, "dipole_D": 4.18, "spin_in_other_methods": {"LDA": 0, "PBE0": 0, "ωB97M-V": 0, "MP2": 0, "CCSD(T)": 0}, "next_configuration_eV": 0.09, "starts_tried": 17}, {"distance_Å": 1.4, "screening": 0.00797, "electrons": "25 σ, 25 π, 8 δ", "spin": 2, "S²": 2.0, "highest_filled_level_eV": -2.28, "dipole_D": 4.57, "spin_in_other_methods": {"LDA": 0, "PBE0": 0, "ωB97M-V": 0, "MP2": 0, "CCSD(T)": 0}, "next_configuration_eV": 0.09, "starts_tried": 17}, {"distance_Å": 1.5, "screening": 0.00622, "electrons": "25 σ, 25 π, 8 δ", "spin": 2, "S²": 2.0, "highest_filled_level_eV": -2.27, "dipole_D": 4.86, "spin_in_other_methods": {"LDA": 0, "PBE0": 0, "ωB97M-V": 0, "MP2": 0, "CCSD(T)": 0}, "next_configuration_eV": 0.1, "starts_tried": 17}, {"distance_Å": 1.6, "screening": 0.00486, "electrons": "25 σ, 25 π, 8 δ", "spin": 2, "S²": 2.0, "highest_filled_level_eV": -2.27, "dipole_D": 5.08, "spin_in_other_methods": {"LDA": 0, "PBE0": 0, "ωB97M-V": 0, "MP2": 0, "CCSD(T)": 0}, "next_configuration_eV": 0.12, "starts_tried": 18}, {"distance_Å": 1.8, "screening": 0.00303, "electrons": "25 σ, 25 π, 8 δ", "spin": 2, "S²": 2.0, "highest_filled_level_eV": -2.26, "dipole_D": 5.35, "spin_in_other_methods": {"LDA": 0, "PBE0": 0, "ωB97M-V": 0, "MP2": 0, "CCSD(T)": 0}, "next_configuration_eV": 0.13, "starts_tried": 17}, {"distance_Å": 2.0, "screening": 0.002, "electrons": "25 σ, 25 π, 8 δ", "spin": 2, "S²": 2.0, "highest_filled_level_eV": -2.22, "dipole_D": 5.45, "spin_in_other_methods": {"LDA": 0, "PBE0": 0, "ωB97M-V": 0, "MP2": 0, "CCSD(T)": 0}, "next_configuration_eV": 0.08, "starts_tried": 17}, {"distance_Å": 2.2, "screening": 0.0014, "electrons": "26 σ, 24 π, 8 δ", "spin": 0, "S²": 0.19, "highest_filled_level_eV": -2.91, "dipole_D": 4.09, "spin_in_other_methods": {"Hartree–Fock": 2}, "next_configuration_eV": 0.01, "starts_tried": 16}, {"distance_Å": 2.4, "screening": 0.000892, "electrons": "26 σ, 24 π, 8 δ", "spin": 0, "S²": 0.1, "highest_filled_level_eV": -2.85, "dipole_D": 4.1, "spin_in_other_methods": {"Hartree–Fock": 2}, "next_configuration_eV": 0.15, "starts_tried": 16}, {"distance_Å": 2.6, "screening": 0.000459, "electrons": "26 σ, 24 π, 8 δ", "spin": 0, "S²": 0.0, "highest_filled_level_eV": -2.79, "dipole_D": 4.26, "next_configuration_eV": 0.31, "starts_tried": 12}, {"distance_Å": 2.8, "screening": 7.82e-05, "electrons": "26 σ, 24 π, 8 δ", "spin": 0, "S²": 0.0, "highest_filled_level_eV": -2.73, "dipole_D": 4.34, "next_configuration_eV": 0.46, "starts_tried": 12}, {"distance_Å": 3.0, "screening": -0.000242, "electrons": "26 σ, 24 π, 8 δ", "spin": 0, "S²": 0.0, "highest_filled_level_eV": -2.68, "dipole_D": 4.51, "next_configuration_eV": 0.59, "starts_tried": 12}]}, "convergence_with_the_basis": [{"distance_Å": 0.2, "r²SCAN_eV": {"double_zeta": 3289.7, "triple_zeta": 3282.9, "quadruple_zeta": 3281.2}, "triple_over_quadruple_in_%": 0.1}, {"distance_Å": 0.6, "r²SCAN_eV": {"double_zeta": 246.2, "triple_zeta": 244.7, "quadruple_zeta": 244.5}, "triple_over_quadruple_in_%": 0.1}, {"distance_Å": 1.2, "r²SCAN_eV": {"double_zeta": 25.77, "triple_zeta": 25.55, "quadruple_zeta": 25.5}, "triple_over_quadruple_in_%": 0.2}, {"distance_Å": 2.0, "r²SCAN_eV": {"double_zeta": 2.491, "triple_zeta": 2.38, "quadruple_zeta": 2.365}, "triple_over_quadruple_in_%": 0.6}], "against_VASP": {"about": "How close VASP's PAW files can come. These are other runs than those above: r²SCAN without spin and with Fermi smearing of 0.3 eV, for the pair and its atoms, so that both codes treat spin and occupations alike. The values are free energies. VASP had its PBE-made files, a cubic box of 11 Å and the stated cutoff. Its error is against PySCF with all electrons, and includes those of its frozen cores, its overlapping spheres, its cutoff and its box, and that of PySCF's basis. The box's reached 3.5% in tests with Cs, at 3 eV. VASP's error is given as a percentage only where the all-electron repulsion is over 3 eV. A null is a run that didn't converge or finish, as VASP's may not where its spheres overlap far.", "values": [{"distance_Å": 0.6, "all_electrons_eV": 244.6, "VASP_eV": {"Li and Cs_sv at 400 eV": 121.9, "Li_sv and Cs_sv at 500 eV": null, "Li_AE_GW and Cs_sv_GW at 900 eV": 208.6}, "error_in_%": {"Li and Cs_sv at 400 eV": -50.2, "Li_AE_GW and Cs_sv_GW at 900 eV": -14.7}}, {"distance_Å": 0.7, "all_electrons_eV": 153.4, "VASP_eV": {"Li and Cs_sv at 400 eV": 95.38, "Li_sv and Cs_sv at 500 eV": null, "Li_AE_GW and Cs_sv_GW at 900 eV": 143.7}, "error_in_%": {"Li and Cs_sv at 400 eV": -37.8, "Li_AE_GW and Cs_sv_GW at 900 eV": -6.3}}, {"distance_Å": 0.8, "all_electrons_eV": 100.4, "VASP_eV": {"Li and Cs_sv at 400 eV": 75.47, "Li_sv and Cs_sv at 500 eV": 43.88, "Li_AE_GW and Cs_sv_GW at 900 eV": 103.0}, "error_in_%": {"Li and Cs_sv at 400 eV": -24.8, "Li_sv and Cs_sv at 500 eV": -56.3, "Li_AE_GW and Cs_sv_GW at 900 eV": 2.6}}, {"distance_Å": 0.9, "all_electrons_eV": 68.71, "VASP_eV": {"Li and Cs_sv at 400 eV": 59.29, "Li_sv and Cs_sv at 500 eV": 48.65, "Li_AE_GW and Cs_sv_GW at 900 eV": 76.57}, "error_in_%": {"Li and Cs_sv at 400 eV": -13.7, "Li_sv and Cs_sv at 500 eV": -29.2, "Li_AE_GW and Cs_sv_GW at 900 eV": 11.4}}, {"distance_Å": 1.0, "all_electrons_eV": 48.67, "VASP_eV": {"Li and Cs_sv at 400 eV": 45.77, "Li_sv and Cs_sv at 500 eV": 33.02, "Li_AE_GW and Cs_sv_GW at 900 eV": 56.97}, "error_in_%": {"Li and Cs_sv at 400 eV": -6.0, "Li_sv and Cs_sv at 500 eV": -32.1, "Li_AE_GW and Cs_sv_GW at 900 eV": 17.0}}, {"distance_Å": 1.1, "all_electrons_eV": 35.15, "VASP_eV": {"Li and Cs_sv at 400 eV": 34.71, "Li_sv and Cs_sv at 500 eV": 23.59, "Li_AE_GW and Cs_sv_GW at 900 eV": 40.75}, "error_in_%": {"Li and Cs_sv at 400 eV": -1.3, "Li_sv and Cs_sv at 500 eV": -32.9, "Li_AE_GW and Cs_sv_GW at 900 eV": 15.9}}, {"distance_Å": 1.2, "all_electrons_eV": 25.55, "VASP_eV": {"Li and Cs_sv at 400 eV": 25.94, "Li_sv and Cs_sv at 500 eV": 17.8, "Li_AE_GW and Cs_sv_GW at 900 eV": 28.03}, "error_in_%": {"Li and Cs_sv at 400 eV": 1.5, "Li_sv and Cs_sv at 500 eV": -30.3, "Li_AE_GW and Cs_sv_GW at 900 eV": 9.7}}, {"distance_Å": 1.3, "all_electrons_eV": 18.58, "VASP_eV": {"Li and Cs_sv at 400 eV": 19.17, "Li_sv and Cs_sv at 500 eV": 14.47, "Li_AE_GW and Cs_sv_GW at 900 eV": 19.13}, "error_in_%": {"Li and Cs_sv at 400 eV": 3.2, "Li_sv and Cs_sv at 500 eV": -22.1, "Li_AE_GW and Cs_sv_GW at 900 eV": 3.0}}, {"distance_Å": 1.4, "all_electrons_eV": 13.5, "VASP_eV": {"Li and Cs_sv at 400 eV": 14.08, "Li_sv and Cs_sv at 500 eV": 12.02, "Li_AE_GW and Cs_sv_GW at 900 eV": 13.46}, "error_in_%": {"Li and Cs_sv at 400 eV": 4.3, "Li_sv and Cs_sv at 500 eV": -10.9, "Li_AE_GW and Cs_sv_GW at 900 eV": -0.3}}, {"distance_Å": 1.5, "all_electrons_eV": 9.824, "VASP_eV": {"Li and Cs_sv at 400 eV": 10.32, "Li_sv and Cs_sv at 500 eV": 9.456, "Li_AE_GW and Cs_sv_GW at 900 eV": 9.87}, "error_in_%": {"Li and Cs_sv at 400 eV": 5.0, "Li_sv and Cs_sv at 500 eV": -3.7, "Li_AE_GW and Cs_sv_GW at 900 eV": 0.5}}, {"distance_Å": 1.6, "all_electrons_eV": 7.186, "VASP_eV": {"Li and Cs_sv at 400 eV": 7.581, "Li_sv and Cs_sv at 500 eV": 7.248, "Li_AE_GW and Cs_sv_GW at 900 eV": 7.369}, "error_in_%": {"Li and Cs_sv at 400 eV": 5.5, "Li_sv and Cs_sv at 500 eV": 0.9, "Li_AE_GW and Cs_sv_GW at 900 eV": 2.5}}, {"distance_Å": 1.8, "all_electrons_eV": 3.961, "VASP_eV": {"Li and Cs_sv at 400 eV": 4.198, "Li_sv and Cs_sv at 500 eV": 4.088, "Li_AE_GW and Cs_sv_GW at 900 eV": 4.121}, "error_in_%": {"Li and Cs_sv at 400 eV": 6.0, "Li_sv and Cs_sv at 500 eV": 3.2, "Li_AE_GW and Cs_sv_GW at 900 eV": 4.0}}]}, "notes_on_the_results": {"doubts": ["At 2, 2.2, 2.4 Å a coupled-cluster amplitude is over 0.25, so one determinant describes the pair poorly, and MP2 and CCSD(T) are less sure there."]}, "run_times": ["a free atom's levels in PySCF, in r²SCAN and then Hartree–Fock, to choose its frozen core, 2 runs (1 atoms): 3 to 6 s each on 16 vCPUs (AMD EPYC).", "all-electron runs of a free atom in PySCF: a search of its configurations in r²SCAN, and then LDA, PBE0, ωB97M-V, Hartree–Fock, MP2 and CCSD(T), 2 runs (1 atoms): 7 to 73 s each on 16 vCPUs (AMD EPYC).", "all-electron runs of the pair at each distance in PySCF: a search of its configurations in r²SCAN, and then LDA, PBE0, ωB97M-V, Hartree–Fock, MP2 and CCSD(T) (2 atoms): 1,995 s on 32 vCPUs (AMD EPYC).", "a search of the pair's configurations, in all-electron Hartree–Fock in PySCF (2 atoms): 755 s on 16 vCPUs (AMD EPYC).", "all-electron r²SCAN single points without spin in PySCF, of the pair and its atoms (2 atoms): 55 s on 16 vCPUs (AMD EPYC)."]}